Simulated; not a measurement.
{"formula": "Mg6ZnIn3", "space_group": "P2_1/m", "property": "orbital make-up of the electronic states", "method": {"name": "r²SCAN, with Löwdin's projections of the states", "program": "our DFT code", "known_error": "In our tests on 61 crystals, our DFT code and VASP agreed within 0.05 eV on a centre and 1 point on a share nine times in ten, but another choice of orbitals often changes a share by 10 to 60% of itself, and typically moves a centre by 0.1 eV, or by 0.3 for an early metal's d and 0.7 for a metal's p."}, "notes": ["Our DFT code projects the states on free atoms' orbitals, made orthogonal by Löwdin's method, and our own script averages over energy, so counts and shares are approximate.", "A shell's centre is the mean energy of the middle 80% of its filled states, over all its element's atoms, and its marks are the means around their 10% and 90% points. Its count includes its share of the bonds, so a formally empty shell has one too.", "In our tests against measurement (in arXiv:1505.05245 and arXiv:2007.11150), r²SCAN put the d states of Zn and Cd 1.6 to 3.2 eV too high.", "Energies are from the Fermi level, and states are counted down to −17 eV. A shell may have gaps between its marks, so its centre is a mean and needn't be a level. Weight in a distant band can pull a mark far out, and the centre too.", "Densities of states are of both spins, and are converged to about 5%, except beside narrow peaks and in dips. Those at the Fermi level are averaged over about 0.1 eV, so beside a steep edge they take in its tail.", "These states are calculated without spin–orbit coupling, which would split In 5p."], "caution": "Some of these results are doubtful; see the notes after them.", "values": {"filled_shells": {"Zn 3d": {"electrons_per_atom": 10.0, "centre_eV": -7.54, "lower_mark_eV": -7.6, "upper_mark_eV": -7.4}, "In 5s": {"electrons_per_atom": 1.6, "centre_eV": -5.57, "lower_mark_eV": -8.3, "upper_mark_eV": -1.5}, "In 5p": {"electrons_per_atom": 3.2, "centre_eV": -2.95, "lower_mark_eV": -6.4, "upper_mark_eV": -0.7}}, "states_at_the_fermi_level_per_eV_per_atom": 0.37, "mean_states_per_eV_per_atom_in_ranges_from_the_fermi_level": {"−1.5 to 0 eV": 0.33, "−0.3 to 0 eV": 0.37, "0 to 0.3 eV": 0.38, "0 to 1.5 eV": 0.39}, "shares_at_the_fermi_level_percent": {"In 5p": 38, "In 5s": 9, "the rest": 53}, "states_at_the_fermi_level_per_eV_per_atom_of_its_element": {"Zn 3d": 0.006, "In 5s": 0.11, "In 5p": 0.47}}, "structure": {"cell": {"a": 8.321, "b": 5.116, "c": 10.994, "beta": 112.94}, "sites": [["Mg", "2e", 0.0353, 0.25, 0.4291], ["Mg", "2e", 0.2585, 0.25, 0.0237], ["Mg", "2e", 0.3422, 0.25, 0.333], ["Mg", "2e", 0.429, 0.25, 0.6425], ["Mg", "2e", 0.6362, 0.25, 0.2072], ["Mg", "2e", 0.8221, 0.25, 0.8323], ["Zn", "2e", 0.5379, 0.25, 0.9254], ["In", "2e", 0.1265, 0.25, 0.7293], ["In", "2e", 0.7242, 0.25, 0.5239], ["In", "2e", 0.953, 0.25, 0.1267]], "relaxed_in": "r²SCAN", "starting_structure": "a calculated one from the Alexandria database"}, "ground_state": {"method": "r²SCAN", "program": "our DFT code", "energy_above_hull_meV_per_atom": 49, "magnetic_order": "none"}, "notes_on_the_results": {"notes": ["Within 1.5 eV of the Fermi level the density of states, per eV and atom and averaged over about 0.1 eV, is highest (0.42) at the upper end of that range. Within 1.5 eV of the Fermi level it is lowest (0.30) at −1.15 eV.", "The rest of the states lies in shells that aren't named, such as most elements' outer s, or in no orbital, as between the atoms. At the Fermi level it is so large that the named shells are a poor description. Most metals' empty p shells aren't projected on, so their neighbours' counts and shares take in part of that weight."]}, "run_times": {"this_property": ["Our DFT code, r²SCAN single point with density of states (20 atoms, 140 k-points, 819-point k-mesh for the density of states): 1.9 min on 16 vCPUs (Intel Xeon)."]}}